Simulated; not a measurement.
{"material": "amorphous SiO₂/largely crystalline HfO₂ with an oxide layer of 50% In and 50% Zr", "family": "dipole layers between amorphous silica and largely crystalline hafnia", "design": {"dopant": "Zr", "codopant": "In", "share": 50}, "added_cations_1e14_per_cm2": {"In": 3.63, "Zr": 3.63}, "method": "Learned potentials made this structure. NEP89 quenched the two films, and PET-MAD relaxed them, and then, with every mass set to 25 u, melted the middle of the stack at 5000 K, held it at 3200 K for 4.5 ps, cooled it to 1400 K in 9 ps and then to 100 K, and relaxed it. r²SCAN at 500 eV (PAW, Γ point, dipole correction) then relaxed it for up to 12 steps, towards 0.12 eV/Å. Atoms tagged 0 stayed where the potentials put them, and those tagged 2 moved as one body. The undoped stacks' and crystalline oxides' values were calculated beforehand in the DFT code, with the same PAW files. A threshold shift is the vacuum step of a blank, which is the same stack with a layer of HfO₂, less this stack's.", "check_against_measurements": "This method missed its check: for six elements, differences between mean shifts were 0.32 V off, where 0.25 was allowed and predicting no change gives 0.44. That supports a large change's direction, and not its size. The other quantities are unchecked. No measured shift was compared for In. No measured shift was compared for Zr.", "limits": "There is no silicon channel, gate metal or fixed charge, and the layer was put at the interface by hand. The potentials have no explicit long-range electrostatics. PET-MAD's energies favour large dipoles more than r²SCAN's do, so it probably exaggerates differences between layers. The slab's free faces can set its gap. The melt's height is fixed by an assumed volume for each oxide, which the added thickness mostly repeats.", "note": "This is one small glass. Its step scatters from glass to glass by 0.6 to 1.2 V, depending on the layer, so only the mean of many is a prediction. A state's shares are as the DFT code divides it among the atoms, and another division would give other shares.", "zero_of_the_shifts": "The blank only adds HfO₂ to HfO₂, which should shift nothing, yet its vacuum step lies 0.26 ± 0.05 V from that of the stack with no layer, for an unknown cause. So the zero of these shifts is unsure by about that much, and those from the blank were mostly more negative than the measured ones. This layer's mean shift is negative from the blank and positive from the stack with no layer, so the calculation doesn't show which way it moves a threshold.", "threshold_shift_of_all_cells_V": {"mean": -0.121, "standard_error": 0.066, "cells": 128, "mean_from_the_stack_with_no_layer": 0.144}, "r2SCAN": {"vacuum_step_hafnia_less_silica_eV": -0.25, "slab_gap_eV": 3.274, "highest_filled_state_shares": {"O": 0.95, "Si": 0.0, "Hf": 0.03, "In": 0.01, "Zr": 0.0}, "lowest_empty_state_shares": {"O": 0.54, "Si": 0.41, "Hf": 0.0, "In": 0.04, "Zr": 0.01}, "threshold_shift_V": -0.546, "largest_force_left_eV_per_angstrom": 0.078, "dopants": {"In": {"effective_coordination_number": 5.11, "oxygen_bond_angstrom": 2.138, "share_of_its_oxygens_on_Si": 0.47, "share_of_its_oxygens_on_Hf": 0.42}, "Zr": {"effective_coordination_number": 5.03, "oxygen_bond_angstrom": 2.073, "share_of_its_oxygens_on_Si": 0.44, "share_of_its_oxygens_on_Hf": 0.39}}, "Si_O_Si_bridges": 39, "oxygens_on_one_Si": 17, "O_O_bonds": 0}, "structure_from_the_learned_potentials": {"cell_angstrom": [10.5, 10.5, 29.0], "elements": "O Si O O Si O O O Si O O O Si Si O O Si O O Si Si Si O O O O O O O Si Si O O Si O Si Si O Si O O O O O O O Si O O Si O Si O Si O Si O O O Si O O O Si O O Si Si O O O O O O Hf O O Hf O Hf O Hf O O Hf O O O O O O Hf O O Hf Hf O O Hf O Hf O O O O O O Hf Hf Hf O Hf O Hf Hf O Hf O O O O Hf O O O Hf Hf O O Hf O O O Hf O O Hf O O O Hf O O O O O O In O O O O In In Zr O In O O O O O O Zr Zr Zr", "tags": "1110100111100111100000000110110111001101000010001111101001101001000010112221222212112121221121211111221121111122211211221122122112221211122212211111111111111111111111", "positions_angstrom": [[3.486, 4.854, 13.932], [10.252, 4.109, 16.251], [6.058, 6.28, 9.046], [5.727, 4.44, 7.298], [6.079, 0.126, 13.353], [9.86, 3.636, 5.898], [4.069, 10.345, 7.636], [9.958, 2.583, 16.602], [0.208, 4.505, 11.432], [6.974, 3.962, 9.711], [7.308, 9.661, 12.925], [3.89, 1.062, 5.294], [5.192, 7.603, 6.082], [5.666, 1.834, 11.034], [0.732, 4.884, 9.908], [3.284, 5.641, 9.0], [1.685, 5.99, 9.231], [2.062, 2.992, 5.647], [9.553, 6.292, 6.056], [6.739, 4.906, 8.455], [4.602, 10.347, 6.091], [10.162, 10.208, 6.524], [0.714, 2.523, 7.834], [4.682, 3.587, 5.21], [3.867, 2.398, 7.552], [0.064, 5.725, 12.496], [8.086, 8.151, 18.44], [0.279, 1.008, 5.726], [8.934, 2.273, 9.192], [8.319, 8.488, 9.273], [3.622, 2.554, 5.933], [1.696, 7.188, 10.303], [4.768, 3.096, 11.423], [7.618, 8.14, 12.49], [6.201, 0.14, 6.259], [4.479, 6.776, 8.926], [2.89, 8.028, 11.055], [0.571, 1.12, 10.22], [4.22, 1.172, 8.578], [3.038, 1.143, 9.658], [7.399, 4.626, 5.322], [4.439, 8.884, 5.384], [8.222, 4.952, 7.769], [5.248, 6.187, 5.287], [5.567, 1.37, 9.438], [1.017, 6.368, 7.763], [5.783, 4.693, 5.705], [9.318, 7.638, 8.392], [1.192, 3.437, 12.023], [8.005, 8.378, 16.81], [2.216, 9.49, 10.907], [2.021, 0.58, 10.772], [1.254, 7.097, 15.162], [8.778, 4.847, 6.222], [8.114, 8.292, 10.795], [7.301, 9.563, 6.761], [8.658, 9.953, 5.983], [2.373, 1.102, 12.238], [4.972, 9.727, 14.201], [10.303, 7.266, 7.147], [7.278, 2.051, 11.287], [10.142, 0.188, 8.078], [4.367, 7.405, 7.452], [8.149, 3.06, 10.383], [7.586, 9.566, 8.364], [0.325, 8.695, 6.493], [10.347, 1.604, 8.845], [0.586, 2.57, 6.218], [9.186, 3.933, 11.232], [6.732, 8.081, 6.359], [6.381, 7.151, 12.522], [4.21, 7.886, 10.056], [8.732, 9.51, 21.776], [5.232, 6.787, 21.975], [1.733, 8.262, 23.361], [7.003, 5.05, 20.256], [3.474, 1.866, 23.785], [10.479, 0.425, 22.255], [5.225, 4.258, 21.778], [10.479, 5.674, 22.262], [0.037, 5.499, 20.089], [5.234, 8.261, 23.365], [3.453, 3.122, 19.772], [1.808, 2.399, 18.08], [6.98, 0.423, 22.262], [3.536, 5.566, 20.058], [6.978, 1.863, 23.79], [3.252, 9.662, 16.244], [10.482, 9.557, 23.728], [1.73, 6.787, 21.973], [0.007, 0.255, 20.138], [5.048, 9.534, 19.61], [1.729, 1.538, 21.969], [8.366, 2.484, 18.922], [8.726, 3.01, 23.366], [1.637, 9.236, 19.597], [6.487, 1.397, 14.243], [5.974, 4.839, 14.883], [7.066, 1.401, 17.818], [8.856, 7.635, 13.375], [1.726, 3.009, 23.362], [6.985, 9.557, 23.738], [5.207, 0.193, 17.873], [5.436, 5.364, 17.997], [3.482, 7.117, 23.785], [1.087, 10.281, 17.891], [3.432, 0.261, 19.934], [3.733, 1.749, 18.311], [10.415, 1.589, 18.347], [3.693, 6.762, 18.438], [10.479, 1.862, 23.786], [3.48, 5.674, 22.26], [8.731, 6.788, 21.974], [5.414, 2.889, 15.08], [1.713, 4.12, 19.325], [8.729, 1.54, 21.972], [8.857, 4.238, 19.696], [8.387, 5.407, 18.114], [3.484, 9.559, 23.736], [10.483, 7.115, 23.789], [8.832, 0.244, 18.02], [8.818, 9.571, 19.666], [5.237, 9.508, 21.78], [5.23, 1.536, 21.976], [5.715, 2.392, 19.026], [8.733, 8.261, 23.362], [6.979, 5.673, 22.263], [0.112, 3.0, 19.814], [4.13, 7.075, 15.677], [3.479, 0.424, 22.259], [6.97, 4.305, 23.739], [1.736, 9.508, 21.775], [10.401, 8.231, 19.749], [5.226, 3.011, 23.364], [5.191, 8.123, 18.13], [1.826, 7.686, 17.992], [5.247, 4.218, 19.672], [8.721, 4.26, 21.781], [6.984, 7.113, 23.79], [1.727, 4.258, 21.779], [6.99, 5.208, 16.636], [10.472, 4.305, 23.735], [3.475, 4.308, 23.736], [3.433, 8.234, 19.905], [7.052, 7.209, 16.147], [9.016, 5.035, 15.566], [4.298, 2.631, 16.679], [4.812, 6.478, 13.61], [0.315, 4.832, 17.623], [3.306, 7.58, 12.528], [9.612, 8.085, 16.427], [6.939, 2.978, 16.569], [10.103, 6.75, 18.304], [2.98, 0.175, 14.037], [10.07, 6.35, 14.26], [7.113, 9.694, 16.404], [3.071, 3.151, 12.581], [2.787, 5.146, 17.542], [6.93, 10.39, 20.049], [3.791, 2.065, 14.203], [5.31, 0.54, 11.972], [0.866, 4.472, 15.094], [1.158, 10.029, 14.625], [2.552, 5.561, 15.584], [5.097, 8.924, 16.214], [1.266, 9.029, 16.238]]}, "structure_after_r2SCAN": {"cell_angstrom": [10.5, 10.5, 29.0], "elements": "O Si O O Si O O O Si O O O Si Si O O Si O O Si Si Si O O O O O O O Si Si O O Si O Si Si O Si O O O O O O O Si O O Si O Si O Si O Si O O O Si O O O Si O O Si Si O O O O O O Hf O O Hf O Hf O Hf O O Hf O O O O O O Hf O O Hf Hf O O Hf O Hf O O O O O O Hf Hf Hf O Hf O Hf Hf O Hf O O O O Hf O O O Hf Hf O O Hf O O O Hf O O Hf O O O Hf O O O O O O In O O O O In In Zr O In O O O O O O Zr Zr Zr", "tags": "1110100111100111100000000110110111001101000010001111101001101001000010112221222212112121221121211111221121111122211211221122122112221211122212211111111111111111111111", "positions_angstrom": [[3.657, 4.818, 13.883], [10.213, 4.281, 16.026], [6.05, 6.273, 9.044], [5.727, 4.44, 7.298], [6.108, 0.292, 13.284], [9.86, 3.636, 5.898], [4.069, 10.345, 7.636], [9.907, 2.747, 16.299], [0.2, 4.549, 11.374], [6.971, 3.957, 9.699], [7.402, 9.894, 12.893], [3.89, 1.062, 5.294], [5.192, 7.603, 6.082], [5.678, 1.893, 10.984], [0.766, 4.832, 9.847], [3.299, 5.629, 8.988], [1.7, 5.97, 9.211], [2.062, 2.992, 5.647], [9.553, 6.292, 6.056], [6.739, 4.906, 8.455], [4.602, 10.347, 6.091], [10.162, 10.208, 6.524], [0.714, 2.523, 7.834], [4.682, 3.587, 5.21], [3.867, 2.398, 7.552], [0.033, 5.865, 12.299], [8.03, 8.447, 18.196], [0.279, 1.008, 5.726], [8.924, 2.268, 9.158], [8.385, 8.55, 9.272], [3.622, 2.554, 5.933], [1.699, 7.163, 10.284], [4.784, 3.159, 11.377], [7.662, 8.365, 12.447], [6.201, 0.14, 6.259], [4.479, 6.776, 8.926], [2.874, 8.03, 11.029], [0.56, 1.126, 10.212], [4.22, 1.172, 8.578], [3.021, 1.118, 9.622], [7.399, 4.626, 5.322], [4.439, 8.884, 5.384], [8.222, 4.952, 7.769], [5.248, 6.187, 5.287], [5.575, 1.419, 9.394], [1.017, 6.368, 7.763], [5.783, 4.693, 5.705], [9.318, 7.638, 8.392], [1.155, 3.516, 12.063], [7.977, 8.645, 16.572], [2.171, 9.48, 10.889], [2.006, 0.571, 10.738], [1.28, 7.233, 15.008], [8.778, 4.847, 6.222], [8.232, 8.465, 10.799], [7.301, 9.563, 6.761], [8.658, 9.953, 5.983], [2.384, 1.152, 12.159], [5.02, 9.813, 14.047], [10.303, 7.266, 7.147], [7.29, 2.066, 11.26], [10.142, 0.188, 8.078], [4.367, 7.405, 7.452], [8.159, 3.065, 10.356], [7.586, 9.566, 8.364], [0.325, 8.695, 6.493], [10.347, 1.604, 8.845], [0.586, 2.57, 6.218], [9.194, 3.954, 11.174], [6.732, 8.081, 6.359], [6.392, 7.423, 12.389], [4.188, 7.902, 10.03], [8.696, 9.839, 21.492], [5.197, 7.116, 21.691], [1.697, 8.59, 23.077], [6.972, 5.336, 19.966], [3.438, 2.194, 23.501], [10.443, 0.754, 21.971], [5.19, 4.587, 21.494], [10.443, 6.003, 21.978], [0.013, 5.805, 19.823], [5.199, 8.59, 23.081], [3.421, 3.43, 19.505], [1.76, 2.687, 17.842], [6.944, 0.752, 21.978], [3.536, 5.891, 19.804], [6.942, 2.192, 23.506], [3.204, 9.768, 15.981], [10.447, 9.885, 23.444], [1.694, 7.116, 21.689], [-0.03, 0.553, 19.856], [4.997, 9.88, 19.34], [1.693, 1.866, 21.685], [8.329, 2.814, 18.591], [8.691, 3.339, 23.082], [1.584, 9.547, 19.332], [6.387, 1.617, 14.145], [6.077, 5.142, 14.594], [7.039, 1.689, 17.534], [8.88, 7.82, 13.324], [1.691, 3.338, 23.078], [6.95, 9.886, 23.454], [5.117, 0.495, 17.537], [5.38, 5.649, 17.727], [3.446, 7.446, 23.501], [1.067, 10.561, 17.608], [3.393, 0.601, 19.656], [3.692, 2.092, 18.02], [10.387, 1.872, 18.099], [3.65, 7.066, 18.187], [10.443, 2.191, 23.502], [3.444, 6.003, 21.976], [8.696, 7.116, 21.69], [5.293, 3.217, 14.839], [1.652, 4.392, 19.125], [8.693, 1.869, 21.689], [8.828, 4.543, 19.411], [8.334, 5.776, 17.862], [3.449, 9.888, 23.452], [10.448, 7.444, 23.505], [8.804, 0.531, 17.76], [8.77, 9.869, 19.394], [5.202, 9.837, 21.496], [5.194, 1.865, 21.692], [5.667, 2.686, 18.721], [8.698, 8.59, 23.079], [6.944, 6.001, 21.979], [0.05, 3.27, 19.596], [4.116, 7.202, 15.591], [3.444, 0.752, 21.975], [6.934, 4.634, 23.455], [1.7, 9.837, 21.491], [10.348, 8.538, 19.483], [5.191, 3.34, 23.08], [5.206, 8.401, 17.953], [1.74, 7.947, 17.782], [5.21, 4.516, 19.402], [8.685, 4.589, 21.497], [6.948, 7.442, 23.506], [1.691, 4.587, 21.495], [6.966, 5.477, 16.418], [10.436, 4.634, 23.452], [3.44, 4.637, 23.452], [3.386, 8.571, 19.613], [6.986, 7.504, 15.907], [9.005, 5.234, 15.346], [4.163, 3.188, 16.452], [4.91, 6.613, 13.524], [0.174, 4.976, 17.444], [3.306, 7.575, 12.496], [9.578, 8.329, 16.2], [6.835, 3.289, 16.309], [10.115, 7.022, 18.048], [3.002, 0.212, 13.926], [10.114, 6.503, 14.091], [7.094, 9.97, 16.173], [3.048, 3.181, 12.501], [2.642, 5.44, 17.396], [6.882, 10.736, 19.739], [3.734, 2.116, 14.14], [5.306, 0.597, 11.888], [0.878, 4.653, 14.925], [1.099, 10.111, 14.34], [2.6, 5.68, 15.43], [5.118, 9.135, 16.047], [1.168, 9.218, 16.003]]}, "run_times": ["melt and quench of 2 cells with the learned potential PET-MAD, 64 runs (166 atoms): 2,356 to 4,833 s each on 4 vCPUs (AMD EPYC, Intel Xeon).", "r²SCAN relaxation, 128 runs (166 atoms): 92 to 1,070 s each on 16 vCPUs (AMD EPYC, Intel Xeon).", "HSE06 single point, 4 runs (166 atoms): 469 to 972 s each on 16 vCPUs (AMD EPYC, Intel Xeon)."]}